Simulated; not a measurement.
{"formula": "Sc4SnO", "space_group": "C2/c", "property": "orbital make-up of the electronic states", "method": {"name": "r²SCAN, with Löwdin's projections of the states", "program": "our DFT code", "known_error": "In our tests on 61 crystals, our DFT code and VASP agreed within 0.05 eV on a centre and 1 point on a share nine times in ten, but another choice of orbitals often changes a share by 10 to 60% of itself, and typically moves a centre by 0.1 eV, or by 0.3 for an early metal's d and 0.7 for a metal's p."}, "notes": ["Our DFT code projects the states on free atoms' orbitals, made orthogonal by Löwdin's method, and our own script averages over energy, so counts and shares are approximate.", "A shell's centre is the mean energy of the middle 80% of its filled states, over all its element's atoms, and its marks are the means around their 10% and 90% points. Its count includes its share of the bonds, so a formally empty shell has one too.", "What a shell has below the lowest energy that is counted, as in the 2s bands of N, O and F, is left out, so its count can be short.", "Energies are from the Fermi level, and states are counted down to −12 eV, or −17 for Sn 5s. A shell may have gaps between its marks, so its centre is a mean and needn't be a level. Weight in a distant band can pull a mark far out, and the centre too.", "Densities of states are of both spins, and are converged to about 5%, except beside narrow peaks and in dips. Those at the Fermi level are averaged over about 0.1 eV, so beside a steep edge they take in its tail.", "The rest of the states lies in shells that aren't named, such as most elements' outer s, or in no orbital, as between the atoms. Most metals' empty p shells aren't projected on, so their neighbours' counts and shares take in part of that weight.", "The d shell of Sc is wide enough to take in part of the neighbours' states, so its weight in the filled states and at the Fermi level can be too high.", "These states are calculated without spin–orbit coupling, which would split Sn 5p."], "values": {"filled_shells": {"Sc 3d": {"electrons_per_atom": 1.8, "centre_eV": -1.31, "lower_mark_eV": -5.7, "upper_mark_eV": -0.2}, "Sn 5s": {"electrons_per_atom": 1.5, "centre_eV": -7.68, "lower_mark_eV": -8.9, "upper_mark_eV": -4.3}, "Sn 5p": {"electrons_per_atom": 3.2, "centre_eV": -2.61, "lower_mark_eV": -4.6, "upper_mark_eV": -0.9}, "O 2p": {"electrons_per_atom": 4.9, "centre_eV": -6.44, "lower_mark_eV": -6.9, "upper_mark_eV": -5.7}}, "states_at_the_fermi_level_per_eV_per_atom": 0.38, "mean_states_per_eV_per_atom_in_ranges_from_the_fermi_level": {"−1.5 to 0 eV": 0.78, "−0.3 to 0 eV": 0.87, "0 to 0.3 eV": 0.63, "0 to 1.5 eV": 0.76}, "shares_at_the_fermi_level_percent": {"Sc 3d": 82, "Sn 5p": 4, "O 2p": 1, "the rest": 12}, "states_at_the_fermi_level_per_eV_per_atom_of_its_element": {"Sc 3d": 0.47, "Sn 5s": 0.007, "Sn 5p": 0.099, "O 2p": 0.023}}, "structure": {"cell": {"a": 14.094, "b": 5.305, "c": 6.479, "beta": 106.29}, "sites": [["Sc", "8f", 0.1058, 0.0536, 0.9286], ["Sc", "8f", 0.1986, 0.4549, 0.688], ["Sn", "4e", 0, 0.4292, 0.25], ["O", "4c", 0.25, 0.25, 0]], "relaxed_in": "r²SCAN", "starting_structure": "a calculated one from the Alexandria database"}, "ground_state": {"method": "r²SCAN", "program": "our DFT code", "energy_above_hull_meV_per_atom": 111, "magnetic_order": "none"}, "notes_on_the_results": {"notes": ["Within 1.5 eV of the Fermi level the density of states, per eV and atom and averaged over about 0.1 eV, is highest (1.21) at −0.35 eV. It stays above half of that from −1.08 to −0.08 eV. Within 1.5 eV of the Fermi level it is lowest (0.23) at the lower end of that range."]}, "run_times": {"this_property": ["Our DFT code, r²SCAN single point with density of states (12 atoms, 294 k-points, 1,859-point k-mesh for the density of states): 55 s on 16 vCPUs (AMD EPYC)."]}}